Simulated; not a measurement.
{"formula": "InRh4Te8", "space_group": "F-43m", "property": "plasma frequency and Fermi velocity", "method": {"name": "r²SCAN+rVV10", "program": "The DFT code and BoltzTraP2 26.3.1", "known_error": "In our tests on 28 metals, its plasma frequencies missed the measured ones by 13% in the median and were mostly too high, most of all in the magnets Fe and FeSn, at 1.7 and 2.6 times the measured."}, "notes": ["BoltzTraP2 interpolated the bands from 72 irreducible k-points. The sums over the Fermi surface are at 300 K, without spin–orbit coupling. The plasma frequency is Drude's, unscreened. All electrons are taken to have one mean free path λ, which isn't calculated. Correlations that make electrons heavier are left out."], "caution": "The crystal's structure or ground state is in some doubt; see the notes after the results.", "values": {"plasma_frequency_eV": 1.49, "rms_fermi_velocity_1e5_m_per_s": 2.15, "resistivity_times_mean_free_path_1e-16_ohm_m2": 50.0}, "structure": {"cell": {"a": 11.302}, "sites": [["In", "4a", 0, 0, 0], ["Rh", "16e", 0.3781, 0.3781, 0.3781], ["Te", "16e", 0.1419, 0.1419, 0.1419], ["Te", "16e", 0.6104, 0.6104, 0.6104]], "relaxed_in": "r²SCAN+rVV10", "starting_structure": "a calculated one from the Alexandria database"}, "ground_state": {"method": "r²SCAN+rVV10", "program": "dft", "energy_above_hull_meV_per_atom": 75, "magnetic_order": "none"}, "notes_on_the_results": {"notes": ["On their own k-mesh, these sums have 0.51 states per eV and atom at the Fermi level.", "The remaining notes are on the crystal's structure and ground state.", "Spin–orbit coupling takes the ground state's density of states at the Fermi level from 0.50 to 0.34 per eV per atom. So large a change may come from a sharp peak, and is then unreliable."]}, "run_times": {"this_property": ["r²SCAN+rVV10 single point with band energies (13 atoms, 5×5×5 k-mesh, bands at 16 k-points): 41 s on 4 vCPUs (Intel Xeon).", "r²SCAN+rVV10 single point with band energies, 4 runs (13 atoms, 5×5×5 k-mesh): from 7 s (bands at 35 k-points) to 37 s (bands at 320 k-points) on 16 vCPUs (AMD EPYC), summing to 91 s.", "BoltzTraP2, band interpolation and Boltzmann transport, 3 runs (13 atoms, 5 bands): from 2 s (16 irreducible k-points) to 3 s (72 irreducible k-points) on 4 vCPUs (Intel Xeon), summing to 8 s.", "Together these used 28 vCPU-minutes."]}}